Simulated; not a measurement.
{"material": "amorphous Mg₂Sc₂O₅ on monolayer WS₂", "family": "amorphous insulators on monolayer channels", "design": {"channel": "WS2", "host": "Mg", "guest": "Sc", "share": 0.5, "nitrogen": 0}, "what": "one cell of amorphous Mg₂Sc₂O₅", "formula": "Mg26Sc26O65", "method": "Quenched from the melt with the learned potential PET-MAD, which also gave the vibrations, and relaxed with its cell in r²SCAN (our DFT code). The gap with vibrations is from one snapshot, so its difference from the gap at rest is noisy. A gap is at Γ. It passes over one filled level for every 20 anions, and up to as many empty ones that are spread over fewer than ten atoms. The optical permittivity is from r²SCAN in VASP.", "check_against_measurements": {"summary": "This method failed its check, against 20 barriers for holes by photoemission on MoS₂ and WS₂ of one or more layers. A change of insulator was 1.31 eV off (root mean square), where 0.5 was allowed and predicting no change gives 1.28. The values were 1.0 eV off, and the worst, one each of TiO₂ and ZnO, 2.5 eV. Three changes of channel on silica were 0.95 eV off, against 0.57. Six conduction edges by internal photoemission were from 0.4 eV too low to 1.4 eV too high. These figures are from before hydrogen was tethered to the anions in the melt. The channel's gap, which the barrier for electrons subtracts, is unchecked, as are the density, the permittivity and the bonds.", "properties": {}}, "caveats": ["By our own rule, a cell is partly crystallised if its cations' strongest Bragg peak is over half a perfect crystal's. Glassy ones have 0.15 to 0.4 of it, and some lie between.", "The hybrid's gaps of these glasses can miss those of real films by about 2 eV either way. Silica's is 9.9 eV against a measured 8.9 (Afanas'ev and Stesmans, 2000)."], "quench_ps": 14.4, "partly_crystallised": false, "density_g_cm3": 3.377, "optical_permittivity_zz": 3.627, "gap_ev": {"r2scan": 4.048, "hse06": 5.037, "dielectric_dependent_pbe0": 6.009, "dielectric_dependent_pbe0_with_vibrations": 5.779}, "cations": {"Mg": {"anions_around": 4.846, "median_bond_angstrom": 2.04}, "Sc": {"anions_around": 5.808, "median_bond_angstrom": 2.102}}, "largest_force_left_ev_angstrom": 0.029, "structure_from_learned_potential": {"lattice_angstrom": [[11.176, 0.0, 0.0], [0.0, 11.176, 0.0], [0.0, 0.0, 11.176]], "sites_fractional": [["O", 0.4448, 0.5087, 0.6628], ["O", 0.5421, 0.8155, 0.2592], ["Sc", 0.3125, 0.6456, 0.6919], ["O", 0.4833, 0.9386, 0.8073], ["Mg", 0.9047, 0.6988, 0.2975], ["Mg", 0.0578, 0.4531, 0.8162], ["Mg", 0.0193, 0.7679, 0.8736], ["Mg", 0.5516, 0.6525, 0.537], ["O", 0.5217, 0.1552, 0.8819], ["Sc", 0.0752, 0.5149, 0.5403], ["O", 0.3017, 0.2531, 0.8027], ["Mg", 0.8137, 0.9772, 0.9521], ["Sc", 0.5186, 0.0078, 0.9983], ["O", 0.729, 0.0196, 0.3544], ["Mg", 0.9845, 0.2666, 0.3109], ["Sc", 0.8035, 0.5752, 0.7635], ["Mg", 0.5391, 0.5969, 0.9232], ["O", 0.3135, 0.6097, 0.1258], ["O", 0.9837, 0.8647, 0.3281], ["Mg", 0.6432, 0.661, 0.2622], ["O", 0.5623, 0.2031, 0.3612], ["Mg", 0.9445, 0.9031, 0.1478], ["O", 0.9453, 0.6475, 0.4695], ["Mg", 0.6049, 0.442, 0.6558], ["O", 0.7439, 0.2664, 0.0717], ["O", 0.1949, 0.5438, 0.3911], ["Mg", 0.6176, 0.0835, 0.7586], ["Sc", 0.4362, 0.1272, 0.4867], ["O", 0.1423, 0.4465, 0.9961], ["O", 0.7104, 0.4127, 0.7895], ["O", 0.7803, 0.7753, 0.2], ["O", 0.2297, 0.0156, 0.8736], ["O", 0.5308, 0.5719, 0.3765], ["Mg", 0.2642, 0.3717, 0.3945], ["O", 0.7047, 0.5876, 0.609], ["O", 0.4384, 0.4492, 0.9749], ["O", 0.0769, 0.0837, 0.6662], ["O", 0.7469, 0.9737, 0.7837], ["O", 0.9275, 0.1071, 0.8724], ["Mg", 0.1815, 0.9494, 0.6538], ["Sc", 0.7004, 0.1585, 0.2127], ["Sc", 0.2514, 0.7108, 0.4321], ["Sc", 0.4586, 0.4856, 0.153], ["Sc", 0.5292, 0.3896, 0.3853], ["O", 0.6738, 0.3756, 0.5089], ["O", 0.8392, 0.0523, 0.1233], ["O", 0.655, 0.8968, 0.0033], ["O", 0.3952, 0.6785, 0.8672], ["Sc", 0.7213, 0.2095, 0.4772], ["O", 0.7825, 0.5588, 0.3194], ["Sc", 0.4317, 0.8844, 0.6239], ["Mg", 0.8721, 0.3162, 0.7435], ["Sc", 0.1091, 0.1599, 0.8354], ["O", 0.9122, 0.3636, 0.9158], ["O", 0.3416, 0.0491, 0.623], ["O", 0.3765, 0.9052, 0.0506], ["O", 0.1753, 0.356, 0.5501], ["O", 0.4024, 0.3102, 0.5112], ["Sc", 0.2695, 0.5682, 0.9532], ["Mg", 0.4149, 0.2802, 0.9374], ["O", 0.2838, 0.8251, 0.7166], ["Sc", 0.005, 0.7995, 0.5396], ["O", 0.4934, 0.9511, 0.4652], ["Mg", 0.7599, 0.7232, 0.0276], ["O", 0.86, 0.194, 0.6076], ["O", 0.557, 0.6365, 0.0989], ["O", 0.9608, 0.6008, 0.8685], ["O", 0.3819, 0.3633, 0.2621], ["Sc", 0.3089, 0.8434, 0.8888], ["O", 0.0332, 0.1164, 0.3963], ["O", 0.6135, 0.1056, 0.5885], ["O", 0.2874, 0.8075, 0.2774], ["Mg", 0.7402, 0.3929, 0.9568], ["Mg", 0.8975, 0.0024, 0.3902], ["O", 0.9058, 0.8327, 0.9883], ["O", 0.2208, 0.5083, 0.7678], ["Mg", 0.2239, 0.0435, 0.0526], ["O", 0.0122, 0.857, 0.7161], ["O", 0.1484, 0.3214, 0.2733], ["O", 0.3907, 0.721, 0.5397], ["O", 0.052, 0.2963, 0.739], ["Sc", 0.9163, 0.2151, 0.0276], ["Mg", 0.369, 0.0911, 0.7892], ["Mg", 0.0689, 0.4858, 0.2811], ["Sc", 0.9055, 0.0113, 0.701], ["Mg", 0.1617, 0.7498, 0.1446], ["Mg", 0.4254, 0.1864, 0.2275], ["Mg", 0.4224, 0.9295, 0.3125], ["O", 0.9571, 0.3711, 0.1586], ["O", 0.6018, 0.8141, 0.6244], ["O", 0.6041, 0.3978, 0.2132], ["Sc", 0.1925, 0.3084, 0.1069], ["Mg", 0.6748, 0.9133, 0.1975], ["O", 0.6857, 0.676, 0.8642], ["O", 0.9242, 0.4784, 0.657], ["Sc", 0.4242, 0.754, 0.1445], ["O", 0.1538, 0.668, 0.5887], ["O", 0.1765, 0.7361, 0.9596], ["O", 0.972, 0.4074, 0.4247], ["Sc", 0.6692, 0.9423, 0.5143], ["O", 0.099, 0.1802, 0.0271], ["Mg", 0.6368, 0.834, 0.8035], ["Sc", 0.1516, 0.9766, 0.3309], ["O", 0.1227, 0.9383, 0.1518], ["O", 0.1639, 0.8801, 0.4866], ["Sc", 0.0426, 0.2272, 0.5668], ["Sc", 0.3122, 0.3711, 0.6692], ["O", 0.3358, 0.1934, 0.0728], ["O", 0.0282, 0.6278, 0.1811], ["Sc", 0.82, 0.5068, 0.4881], ["Sc", 0.7796, 0.4176, 0.2085], ["Sc", 0.9678, 0.5177, 0.0371], ["O", 0.8572, 0.9257, 0.544], ["O", 0.7877, 0.5317, 0.0582], ["O", 0.3242, 0.0757, 0.3327], ["O", 0.8064, 0.2571, 0.3207], ["O", 0.5524, 0.0624, 0.1654]]}, "structure_after_r2scan": {"lattice_angstrom": [[11.192, -0.097, 0.025], [-0.097, 11.134, 0.079], [0.025, 0.079, 11.213]], "sites_fractional": [["O", 0.4462, 0.5103, 0.6609], ["O", 0.5481, 0.8173, 0.2606], ["Sc", 0.311, 0.6461, 0.6915], ["O", 0.483, 0.9397, 0.8071], ["Mg", 0.9072, 0.6963, 0.2977], ["Mg", 0.0579, 0.4525, 0.8179], ["Mg", 0.0207, 0.7684, 0.8724], ["Mg", 0.5479, 0.6489, 0.5392], ["O", 0.5213, 0.1567, 0.8817], ["Sc", 0.0739, 0.5155, 0.5396], ["O", 0.3013, 0.253, 0.8027], ["Mg", 0.8135, 0.9737, 0.951], ["Sc", 0.5198, 0.0084, 0.9995], ["O", 0.7281, 0.0195, 0.3533], ["Mg", 0.9832, 0.2671, 0.3116], ["Sc", 0.8036, 0.5755, 0.7631], ["Mg", 0.5386, 0.5978, 0.9244], ["O", 0.3167, 0.611, 0.1259], ["O", 0.9845, 0.8638, 0.3313], ["Mg", 0.6465, 0.6622, 0.2641], ["O", 0.5629, 0.2032, 0.3624], ["Mg", 0.9442, 0.8975, 0.1468], ["O", 0.9456, 0.6469, 0.4698], ["Mg", 0.6051, 0.4408, 0.6581], ["O", 0.7439, 0.2641, 0.0742], ["O", 0.1929, 0.5476, 0.3894], ["Mg", 0.6165, 0.08, 0.7594], ["Sc", 0.4344, 0.1282, 0.486], ["O", 0.1413, 0.4478, 0.9962], ["O", 0.7099, 0.4116, 0.7916], ["O", 0.7858, 0.775, 0.199], ["O", 0.2294, 0.0149, 0.8736], ["O", 0.534, 0.5711, 0.3776], ["Mg", 0.2632, 0.3753, 0.394], ["O", 0.7051, 0.588, 0.6092], ["O", 0.4353, 0.4499, 0.9772], ["O", 0.077, 0.0841, 0.6663], ["O", 0.7457, 0.9711, 0.7841], ["O", 0.925, 0.1069, 0.872], ["Mg", 0.1804, 0.9495, 0.6531], ["Sc", 0.6952, 0.1594, 0.2172], ["Sc", 0.2513, 0.7148, 0.4315], ["Sc", 0.46, 0.486, 0.1537], ["Sc", 0.5303, 0.3894, 0.3869], ["O", 0.6733, 0.3738, 0.5122], ["O", 0.835, 0.0469, 0.1243], ["O", 0.6534, 0.8968, 0.0062], ["O", 0.3974, 0.6797, 0.8649], ["Sc", 0.7226, 0.2094, 0.48], ["O", 0.7838, 0.5568, 0.3198], ["Sc", 0.4299, 0.8849, 0.6216], ["Mg", 0.8721, 0.3144, 0.7447], ["Sc", 0.1079, 0.159, 0.8341], ["O", 0.9122, 0.3617, 0.9165], ["O", 0.3415, 0.0496, 0.6234], ["O", 0.3779, 0.9034, 0.0496], ["O", 0.1757, 0.3583, 0.5494], ["O", 0.403, 0.3109, 0.5126], ["Sc", 0.2716, 0.5688, 0.954], ["Mg", 0.4134, 0.2807, 0.9371], ["O", 0.2816, 0.8249, 0.7165], ["Sc", 0.0039, 0.801, 0.5368], ["O", 0.4917, 0.9528, 0.463], ["Mg", 0.7585, 0.7205, 0.0283], ["O", 0.86, 0.1935, 0.6084], ["O", 0.5609, 0.6376, 0.0997], ["O", 0.9611, 0.6001, 0.8668], ["O", 0.383, 0.3651, 0.2663], ["Sc", 0.311, 0.8437, 0.8876], ["O", 0.0329, 0.1169, 0.3969], ["O", 0.6137, 0.1019, 0.589], ["O", 0.2923, 0.811, 0.2767], ["Mg", 0.7419, 0.3914, 0.9583], ["Mg", 0.8971, 0.0014, 0.3875], ["O", 0.9065, 0.831, 0.986], ["O", 0.2223, 0.5068, 0.7694], ["Mg", 0.2222, 0.0439, 0.0504], ["O", 0.0108, 0.856, 0.7133], ["O", 0.148, 0.3235, 0.2725], ["O", 0.3895, 0.7214, 0.5389], ["O", 0.0521, 0.2967, 0.7385], ["Sc", 0.9143, 0.2115, 0.0271], ["Mg", 0.3685, 0.092, 0.7881], ["Mg", 0.0692, 0.4864, 0.2804], ["Sc", 0.904, 0.0089, 0.6996], ["Mg", 0.1666, 0.7503, 0.1433], ["Mg", 0.4223, 0.1912, 0.2275], ["Mg", 0.4321, 0.9398, 0.3045], ["O", 0.9569, 0.372, 0.1587], ["O", 0.5982, 0.8131, 0.6246], ["O", 0.6042, 0.3953, 0.2122], ["Sc", 0.1891, 0.3086, 0.1058], ["Mg", 0.6831, 0.914, 0.1943], ["O", 0.6865, 0.6753, 0.8639], ["O", 0.9217, 0.4777, 0.6568], ["Sc", 0.4286, 0.7556, 0.1484], ["O", 0.1538, 0.6677, 0.5878], ["O", 0.1777, 0.7346, 0.9588], ["O", 0.971, 0.405, 0.4266], ["Sc", 0.6666, 0.9408, 0.5119], ["O", 0.0968, 0.1797, 0.0255], ["Mg", 0.6335, 0.8313, 0.8013], ["Sc", 0.1537, 0.978, 0.3304], ["O", 0.1233, 0.937, 0.1524], ["O", 0.1654, 0.8818, 0.4856], ["Sc", 0.0417, 0.2281, 0.5658], ["Sc", 0.3112, 0.3724, 0.6688], ["O", 0.3327, 0.1961, 0.0741], ["O", 0.0292, 0.6293, 0.1799], ["Sc", 0.8192, 0.5056, 0.4904], ["Sc", 0.7803, 0.4175, 0.2086], ["Sc", 0.9691, 0.5201, 0.0366], ["O", 0.8554, 0.9263, 0.543], ["O", 0.7894, 0.5311, 0.0574], ["O", 0.3238, 0.0785, 0.3339], ["O", 0.8051, 0.2572, 0.3217], ["O", 0.5453, 0.0615, 0.1693]]}, "run_times": ["r²SCAN and HSE06 on the channel in our DFT code, 2 runs (3 to 12 atoms): 22 to 28 s each on 16 vCPUs (AMD EPYC, Intel Xeon).", "melt, quench and vibrations of the glass with PET-MAD, 6 runs (117 atoms): 1,901 to 2,045 s each on 4 vCPUs (AMD EPYC).", "r²SCAN relaxation of the glass in our DFT code, 6 runs (117 atoms): 92 to 457 s each on 16 vCPUs (AMD EPYC, Intel Xeon).", "levels of the glass in our DFT code, once with HSE06 and twice with dielectric-dependent PBE0, 6 runs (117 atoms): 309 to 605 s each on 16 vCPUs (AMD EPYC, Intel Xeon).", "melt and quench of the film with PET-MAD, 16 runs (138 atoms): 1,009 to 2,768 s each on 4 vCPUs (AMD EPYC, Intel Xeon).", "relaxation of the sheet on the film with PET-MAD and D3, 16 runs (174 atoms): 418 to 771 s each on 4 vCPUs (AMD EPYC).", "r²SCAN+rVV10 relaxation of the stack in our DFT code, 16 runs (174 atoms): 67 to 212 s each on 16 vCPUs (AMD EPYC, Intel Xeon)."]}